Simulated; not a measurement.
{"formula": "Cs5P2Br2", "space_group": "Cmce", "property": "orbital make-up of the electronic states", "method": {"name": "r²SCAN+rVV10, with Löwdin's projections of the states", "program": "our DFT code", "known_error": "In our tests on 61 crystals, our DFT code and VASP agreed within 0.05 eV on a centre and 1 point on a share nine times in ten, but another choice of orbitals often changes a share by 10 to 60% of itself, and typically moves a centre by 0.1 eV, or by 0.3 for an early metal's d and 0.7 for a metal's p."}, "notes": ["Our DFT code projects the states on free atoms' orbitals, made orthogonal by Löwdin's method, and our own script averages over energy, so counts and shares are approximate.", "A shell's centre is the mean energy of the middle 80% of its filled states, over all its element's atoms, and its marks are the means around their 10% and 90% points. Its count includes its share of the bonds, so a formally empty shell has one too.", "Energies are from the valence-band top, and states are counted down to −17 eV. A shell may have gaps between its marks, so its centre is a mean and needn't be a level. Weight in a distant band can pull a mark far out, and the centre too.", "The shares of the highest filled and the lowest empty state are means over any states that are degenerate with them. Those within 0.3 eV can differ, since a flatter band nearby can outweigh that state.", "The rest of the states lies in shells that aren't named, such as most elements' outer s, or in no orbital, as between the atoms. Most metals' empty p shells aren't projected on, so their neighbours' counts and shares take in part of that weight.", "The empty d shell of Cs isn't projected on, so the other atoms' shares take in part of that weight.", "These states are calculated without spin–orbit coupling, which would split Br 4p and Cs 5p.", "The remaining notes are on the crystal's structure and ground state.", "r²SCAN+rVV10 can choose the wrong magnetic order, or give one to a crystal that really has none."], "caution": "The crystal's structure or ground state is in some doubt; see the notes after the results.", "structure": {"cell": {"a": 17.412, "b": 9.129, "c": 9.146}, "sites": [["Cs", "4a", 0, 0, 0], ["Cs", "16g", 0.1326, 0.1938, 0.3075], ["P", "8f", 0, 0.0837, 0.5835], ["Br", "8d", 0.2131, 0, 0]], "relaxed_in": "r²SCAN+rVV10", "starting_structure": "a calculated one from the Alexandria database"}, "values": {"filled_shells": {"Cs 5p": {"electrons_per_atom": 6.0, "centre_eV": -10.41, "lower_mark_eV": -11.1, "upper_mark_eV": -10.1}, "P 3p": {"electrons_per_atom": 4.2, "centre_eV": -2.25, "lower_mark_eV": -5.7, "upper_mark_eV": -0.4}, "Br 4p": {"electrons_per_atom": 5.8, "centre_eV": -4.64, "lower_mark_eV": -4.8, "upper_mark_eV": -4.4}}, "shares_within_0.3_eV_of_the_valence_band_top_percent": {"P 3p": 85, "the rest": 15}, "shares_within_0.3_eV_of_the_conduction_band_bottom_percent": {"P 3p": 79, "the rest": 20}, "shares_of_the_highest_filled_state_percent": {"P 3p": 89, "the rest": 11}, "shares_of_the_lowest_empty_state_percent": {"P 3p": 74, "the rest": 26}, "other_spins_edge_below_the_valence_band_top_eV": 0.18, "other_spins_edge_above_the_conduction_band_bottom_eV": 1.06, "top_and_bottom_have_opposite_spins": false}, "ground_state": {"method": "r²SCAN+rVV10", "program": "our DFT code", "energy_above_hull_meV_per_atom": 20, "magnetic_order": "ferromagnetic", "kind_of_order_is_decided_in_this_method": false}, "notes_on_the_results": {"notes": ["The highest energy at which Cs 5p holds most of the states is −9.84 eV, and the next band begins 1.75 eV above that.", "The remaining notes are on the crystal's structure and ground state.", "The magnetic order is undecided, since a rougher run with opposed spins, which are slight within the atomic spheres, ended near or below parallel spins and wasn't followed up.", "In r²SCAN+rVV10, a gap as narrow as this crystal's is often half the real one, or less."]}, "run_times": {"this_property": ["Our DFT code, r²SCAN+rVV10 single point with density of states (18 atoms, 100 k-points, 294-point k-mesh for the density of states, spin-polarised): 4.2 min on 16 vCPUs (Intel Xeon)."]}}